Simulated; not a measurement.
{"formula": "ZrPt2Ag", "space_group": "I4/mmm", "property": "orbital make-up of the electronic states", "method": {"name": "r²SCAN, with Löwdin's projections of the states", "program": "our DFT code", "known_error": "In our tests on 61 crystals, our DFT code and VASP agreed within 0.05 eV on a centre and 1 point on a share nine times in ten, but another choice of orbitals often changes a share by 10 to 60% of itself, and typically moves a centre by 0.1 eV, or by 0.3 for an early metal's d and 0.7 for a metal's p."}, "notes": ["Our DFT code projects the states on free atoms' orbitals, made orthogonal by Löwdin's method, and our own script averages over energy, so counts and shares are approximate.", "A shell's centre is the mean energy of the middle 80% of its filled states, over all its element's atoms, and its marks are the means around their 10% and 90% points. Its count includes its share of the bonds, so a formally empty shell has one too.", "Energies are from the Fermi level, and states are counted down to −12 eV, or −17 for Zr 4d. A shell may have gaps between its marks, so its centre is a mean and needn't be a level. Weight in a distant band can pull a mark far out, and the centre too.", "Densities of states are of both spins, and are converged to about 5%, except beside narrow peaks and in dips. Those at the Fermi level are averaged over about 0.1 eV, so beside a steep edge they take in its tail.", "The rest of the states lies in shells that aren't named, such as most elements' outer s, or in no orbital, as between the atoms. Most metals' empty p shells aren't projected on, so their neighbours' counts and shares take in part of that weight.", "These states are calculated without spin–orbit coupling, which would split Pt 5d."], "values": {"filled_shells": {"Zr 4d": {"electrons_per_atom": 3.0, "centre_eV": -3.23, "lower_mark_eV": -6.3, "upper_mark_eV": -0.5}, "Pt 5d": {"electrons_per_atom": 9.0, "centre_eV": -3.55, "lower_mark_eV": -5.8, "upper_mark_eV": -1.8}, "Ag 4d": {"electrons_per_atom": 9.7, "centre_eV": -5.36, "lower_mark_eV": -6.4, "upper_mark_eV": -3.0}}, "states_at_the_fermi_level_per_eV_per_atom": 0.36, "mean_states_per_eV_per_atom_in_ranges_from_the_fermi_level": {"−1.5 to 0 eV": 0.4, "−0.3 to 0 eV": 0.38, "0 to 0.3 eV": 0.34, "0 to 1.5 eV": 0.54}, "shares_at_the_fermi_level_percent": {"Zr 4d": 48, "Pt 5d": 16, "Ag 4d": 4, "the rest": 32}, "states_at_the_fermi_level_per_eV_per_atom_of_its_element": {"Zr 4d": 0.69, "Pt 5d": 0.11, "Ag 4d": 0.058}}, "structure": {"cell": {"a": 4.112, "c": 7.949}, "sites": [["Zr", "2a", 0, 0, 0], ["Pt", "4d", 0, 0.5, 0.25], ["Ag", "2b", 0, 0, 0.5]], "relaxed_in": "r²SCAN", "starting_structure": "a calculated one from the Alexandria database"}, "ground_state": {"method": "r²SCAN", "program": "our DFT code", "energy_above_hull_meV_per_atom": 63, "magnetic_order": "none"}, "notes_on_the_results": {"notes": ["Within 1.5 eV of the Fermi level the density of states, per eV and atom and averaged over about 0.1 eV, is highest (1.34) at +1.05 eV. It stays above half of that from +0.93 to +1.33 eV. Within 1.5 eV of the Fermi level it is lowest (0.19) at +0.75 eV."]}, "run_times": {"this_property": ["Our DFT code, r²SCAN single point with density of states (4 atoms, 10×10×10 k-mesh, 18×18×18 k-mesh for the density of states): 27 s on 4 vCPUs (AMD EPYC)."]}}